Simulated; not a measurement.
{"property": "core-level binding energies and their shifts (XPS)", "molecule": "Al(OMe)3", "molecule_name": "trimethoxoaluminium", "structure_from": "One conformer of a single free molecule, which r²SCAN+rVV10 in our DFT code relaxed from the learned potential OrbMol's. Some such vapours are largely dimers, and some of these compounds may never have been made.", "series": ["Core levels of compounds of Al, as free molecules, changing the ligands", "Core levels of the compounds M(OMe)3, as free molecules, changing the central atom M"], "definition": "A binding energy is the energy that takes one electron out of that atom's core shell, with the other electrons relaxed and the nuclei held, as in the main line of an X-ray photoelectron spectrum (XPS). It counts from the vacuum level. A shift is this line less the other, so that a positive one is a higher binding energy. Its initial-state part is the change in the depth of the shell's Kohn–Sham level without a hole, and its final-state part is the rest, which is negative where the hole is better screened. Satellites, multiplets and vibrations are left out.", "method": "Plane-wave PAW DFT in VASP 6.6.1, in r²SCAN, HSE06, RPBE and PBEsol, all on that one structure, with a cutoff of 450 eV, real-space projectors, Gaussian smearing of 0.05 eV and a cube 17 Å wide, with the Coulomb kernel cut off. The PAW files are Al_GW, C, O and H. Each energy is the difference of two self-consistent total energies, with and without the hole (ΔSCF). The hole is spherical and has no spin, and the rest of the core is frozen. The runs have no spin. The electron leaves the molecule. With a hole the bands' fillings are held, with few or no empty bands, so VASP's warnings of too few bands and of their order are expected. The energy is minimised until a step gains under 3 meV, or for at most 40 steps (twice, if those still gain over 30), in PBEsol from the ground state's orbitals, and then in each other functional from the last one's. That aims at the state which grows out of the ground state, though where the hole pulls an empty level down, electrons can drift into it. Charges are Bader's, from critic2, and count the hole's own. They're only a rough guide to a shift, since a hole makes its atom's basin swell, and the border between two atoms of one element moves easily.", "scale": "The calculation gives only differences, so each functional is made to match one measured line of each element, which no shift depends on: Al 2p3/2 at 72.7 eV from the Fermi level in aluminium (as given by Preobrajenski et al., 2021), with HSE06 made to match r²SCAN on AlCl3 gas instead; C 1s at 290.84 eV in CH4 gas (as given by Wang and Chong, 2025); O 1s at 539.9 eV in H2O gas (as given by Ozaki et al., 2016). ", "known_errors": "Our lab check was on free molecules. r²SCAN missed 90 measured shifts between two gases or two atoms of one by 0.14 eV on average, or 7% of their mean size (HSE06 by 0.16 eV, RPBE by 0.21 eV and PBEsol by 0.17 eV), and by 0.8 at most, and had the right sign in 86 of the 86 of 0.2 eV or more. That met our own marks. It didn't cover all of this molecule's elements. The scale of Al is set in a metallic crystal, and carries over to other materials less well. On such scales r²SCAN's binding energies of gases were off from measurements by -0.1 to +0.1 eV for Sn, -1.2 to -0.3 eV for Ti, -1.1 to -0.3 eV for Cr, +0.3 to +0.4 eV for Fe and +0.2 to +0.9 eV for Co (at most 0.3%), and no other element was tested. A distance between such a line and another element's has that error too, and shifts between like compounds should be surer. On the molecules by which we chose the PAW files, r²SCAN's shifts differed on average from those of all-electron PySCF, whose whole core relaxes, by 0.15 eV for Al (6%; 6 molecules; 0.09 eV in the final-state part alone), 0.05 eV for C (1%; 10 molecules; 0.03 eV in the final-state part alone) and 0.03 eV for O (2%; 8 molecules; 0.05 eV in the final-state part alone). A line also depends on its structure: bonds 0.02 Å shorter moved one molecule's Hf 4f by 0.22 eV.", "lines": [{"line": "Al 2p3/2", "atom": "Al1", "which_is": "Al bonded to 3 O", "atoms_like_it_with_itself": 1, "bond_lengths_ang": {"O": [1.68, 1.68, 1.68]}, "binding_energy_eV": {"r²SCAN": 80.25, "HSE06": 80.27, "RPBE": 80.12, "PBEsol": 80.11}, "shifts": [{"from": "free AlCl3's Al bonded to 3 Cl", "eV": {"r²SCAN": -2.39, "HSE06": -2.37, "RPBE": -2.27, "PBEsol": -2.29}, "initial-state_part_in_r²SCAN_eV": -2.79, "final-state_part_in_r²SCAN_eV": 0.4}], "in_r²SCAN": {"bader_charge_without_and_with_the_hole_e": [2.44, 2.84]}}, {"line": "C 1s", "atom": "C2", "which_is": "C bonded to 3 H and O", "atoms_like_it_with_itself": 3, "bond_lengths_ang": {"H": [1.09, 1.09, 1.09], "O": [1.41]}, "binding_energy_eV": {"r²SCAN": 292.2, "HSE06": 292.21, "RPBE": 292.09, "PBEsol": 292.16}, "shifts": [{"from": "free CH4's C bonded to 4 H", "eV": {"r²SCAN": 1.35, "HSE06": 1.37, "RPBE": 1.25, "PBEsol": 1.32}, "initial-state_part_in_r²SCAN_eV": 1.66, "final-state_part_in_r²SCAN_eV": -0.31}], "in_r²SCAN": {"bader_charge_without_and_with_the_hole_e": [0.53, -0.54]}}, {"line": "O 1s", "atom": "O3", "which_is": "O bonded to C and Al", "atoms_like_it_with_itself": 3, "bond_lengths_ang": {"C": [1.41], "Al": [1.68]}, "binding_energy_eV": {"r²SCAN": 537.58, "HSE06": 537.55, "RPBE": 537.47, "PBEsol": 537.69}, "shifts": [{"from": "free H2O's O bonded to 2 H", "eV": {"r²SCAN": -2.32, "HSE06": -2.35, "RPBE": -2.43, "PBEsol": -2.21}, "initial-state_part_in_r²SCAN_eV": -0.66, "final-state_part_in_r²SCAN_eV": -1.66}], "in_r²SCAN": {"bader_charge_without_and_with_the_hole_e": [-1.4, -0.75]}}], "agreement_of_the_functionals": {"shifts_whose_sign_they_agree_on": 3, "shifts_whose_sign_they_disagree_on": 0, "their_mean_span": "0.16 eV, or 8% of the shifts' mean size"}, "structure": {"about": "In Å. The atoms with lines are numbered.", "atoms": ["Al1 0.00 0.00 0.00", "C2 -1.37 2.47 0.18", "O3 -0.78 1.30 0.71", "C 0.78 -1.01 -2.53", "O 0.18 -0.06 -1.67", "H 0.04 -1.38 -3.24", "H 1.58 -0.54 -3.09", "H 1.19 -1.86 -1.98", "H -1.30 2.51 -0.91", "H -0.88 3.35 0.59", "H -2.43 2.50 0.46", "C 0.59 -1.45 2.35", "O 0.60 -1.24 0.96", "H 1.62 -1.54 2.72", "H 0.07 -2.39 2.58", "H 0.10 -0.64 2.89"]}, "run_times": ["the ground state of a molecule in VASP, in PBEsol and then RPBE and then r²SCAN and then HSE06 (16 atoms): 231 s on 16 vCPUs (AMD EPYC).", "a core hole of a molecule in VASP, in PBEsol and then RPBE and then r²SCAN and then HSE06, 3 runs (16 atoms): 188 to 200 s each on 16 vCPUs (AMD EPYC)."]}